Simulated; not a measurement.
{"step": "Mo(PhMe)2* → Mo(cyclo[C(CH2)CHCHCHCHCH])(PhMe)* + H*", "covered_by": "H*, 16 in the cell, or 9.1 a nm²", "abbreviations": {"PhMe": "toluene, C7H8"}, "face": "Mo(110)", "about": "Part of a network of reactions for the thermal atomic layer deposition of Mo on itself. The slab was cut from the crystal at rev-vdW-DF2's lattice (a = 3.149 Å), and is 6.7 Å thick, with its lowest 50% of atoms held. In rev-vdW-DF2's tests of this slab with Cl, CO and an adatom, a finer k-mesh than the energies' moved an energy of adsorption by up to 0.03 eV (1.5%), a wider cell (where the site was the same) by 0.02 eV (0.8%), and more held layers by 0.02 eV (0.9%), where the percentages are of those energies' mean size. ", "method": "Plane-wave PAW DFT in our DFT code. rev-vdW-DF2 made the structures and vibrations, from starts that learned potentials proposed, and r²SCAN+rVV10, optB88-vdW and RPBE are single points on those structures. optB88-vdW is close kin to rev-vdW-DF2, so their agreement shows little. RPBE has no dispersion, so it binds large fragments too weakly, to the slab and to each other. A star marks what is adsorbed. Energies are electronic, with no zero-point energy unless they say so. PET-MAD ran with D3 dispersion. The slab is Mo100, with its lowest 50 atoms held, in a cell of 1.75 nm² by 27.5 Å, with a dipole correction. Its k-mesh is 2×2 shifted for structures and 3×3 for energies, which are extrapolated from a Gaussian smearing of 0.2 eV. Each energy had a search for lower electronic states. rev-vdW-DF2's also tested for a magnet, and the other methods have spin only where it found one. In a bond or a structure the slab's atoms are marked (s) and the layer's (l), and z is from the slab's highest atom under the layer alone. Atoms count as bonded within 1.22 times the sum of their covalent radii plus 0.1 Å, and hollows of different stacking aren't told apart. Wavenumbers are with the slab held still, so by the reduced mass the stretch of a bond to one of its atoms is too low, by up to about half where that atom is much the lighter. The layer is held still too, so the stretch of a heavy atom's bond to one of its light atoms can be several times too low. The layer's copies are spectators, and whatever the equation names is added to them. Every structure has that same count, which stay whole on the slab but are arranged anew, and its energy is taken against the layer alone, as its own search arranged it, which needn't be the lowest way. What is added can squeeze the spectators into the rest of a small cell, which can cost more than on a wide face at this coverage. Only a metal atom that is added, bare or in a complex, may bond to spectators, and not if one of its ligands is their like. Any other bond to one counts as another species, and so as another step. Whether such a layer would form, or last at a process's temperature, isn't tested here. Each reactant and product is at its lowest found, in a cell of its own with the whole layer. But Mo(PhMe)2* was sought by landing the free molecule, so a lower form may lie behind a barrier. A path may pass through such a form, and the values still count from the given one.", "the_layer_alone_in_rev-vdW-DF2": {"copies_by_their_bonds": {"H to 3 Mo": 16}}, "search": "The learned potential PET-MAD began 18 scans and 40 guesses with the bonds half made, tried tops in 64 further arrangements of the spectators, and refined the lowest. DFT tried 3 of its lowest paths, and a lower one may exist. Moves between sites, of the spectators too, are taken to be faster than the step.", "known_errors": ["Against 15 barriers of small molecules on Ru, Rh, Ir and NiAl, derived from measurements (three are those of functionals that match molecular beams, one of them RPBE), the mean absolute error was 0.41 eV (46% of the mean size) in rev-vdW-DF2, 0.50 (55%) in r²SCAN+rVV10, 0.35 (39%) in optB88-vdW and 0.16 (18%) in RPBE. On average rev-vdW-DF2 put the 7 from the gas 0.56 eV (77%) too low, the 5 splittings on the surface 0.29 eV (31%) too low and the 3 recombinations 0.28 eV (22%) too high. In rev-vdW-DF2, 29 differences between them of over 0.2 eV (0.87 on average) were 58% off, and 86% had the right sign. So rev-vdW-DF2 missed our pass mark (0.2 eV and 25%, with differences under 50% off and 85% right in sign). RPBE met it. Trends between faces are barely tested. No measured case had a halogen, a precursor or a large ligand, or was on Mo or a silicide.", "In all 26 whole reactions that were checked against tabulated enthalpies (of metal halides, carbonyls and RuO₄), all four methods put the way from the gaseous precursor to the film too far uphill, by a mean 1.6 to 1.9 eV a molecule (47% to 57% of the mean size). Their spread doesn't show this error, and how it's shared among the steps is unknown.", "That check is of clean faces. Among spectators only two values were checked, water's binding among O on Ru and CO's barrier to burning among O on Rh (with 0.44 of a layer, against the measured 0.5), and the mean absolute error was 0.18 eV (20% of the mean size) in rev-vdW-DF2, 0.33 (37%) in r²SCAN+rVV10, 0.18 (21%) in optB88-vdW and 0.27 (30%) in RPBE. These are too few for a pass.", "A lower arrangement may exist. A fragment that is no step's reactant has seldom had such a start.", "Of 161 random states and tops on covered faces, a search twice as long from another seed found one lower by over 0.1 eV for 29 (18%), by 1.12 eV at most, and only a higher one for 25. It found one for 1 of the 2 that had none.", "In 14 random cases with no spin in the narrower cells, VASP's r²SCAN+rVV10 gave the saddles' heights over their two ends within 0.008 eV of this program's on average (1.0% of their mean size), and 0.04 eV at worst."], "outcome": "The top is a saddle that was converged on DFT's forces, with a negative curvature along its mode. DFT relaxations from its two sides gave the structures before and after it. Those could stop at 0.05 eV/Å, so either may be a shelf and no true minimum.", "top_above_the_reactants_eV": {"covered": {"rev-vdW-DF2": 0.27, "r²SCAN+rVV10": 0.24, "optB88-vdW": 0.36, "RPBE": 0.3, "range": "0.12 eV, 41% of their mean size (0.12 eV without RPBE)"}, "clean": {"rev-vdW-DF2": 0.41, "r²SCAN+rVV10": 0.43, "optB88-vdW": 0.47, "RPBE": 0.47}}, "top_above_the_free_molecule_eV": {"covered": {"rev-vdW-DF2": -1.47, "r²SCAN+rVV10": -1.74, "optB88-vdW": -1.27, "RPBE": 0.77, "range": "2.51 eV, 191% of their mean size (0.47 eV without RPBE)", "signs": "differ, but only by RPBE's"}, "clean": {"rev-vdW-DF2": -1.65, "r²SCAN+rVV10": -1.91, "optB88-vdW": -1.47, "RPBE": 0.51}}, "rise_of_the_top_from_the_clean_face_eV": {"rev-vdW-DF2": 0.18, "r²SCAN+rVV10": 0.17, "optB88-vdW": 0.2, "RPBE": 0.26, "range": "0.09 eV, 44% of their mean size (0.03 eV without RPBE)", "signs": "agree"}, "rates": {"about": "By transition-state theory, at kT/h over the highest in free energy of the top and the two sides, with no tunnelling, diffusion or count of equivalent paths. Where two fragments meet, a constant is per site, and is to be multiplied by both coverages. The adsorbate's atoms vibrate harmonically on a rigid slab, with imaginary modes and those under 50 cm⁻¹ raised to that, which understates the entropy of what is loosely bound. They leave out the layer's own vibrations and the entropy of its arrangements. The products apart have no energy here, so no rise to them is counted.", "°C": [200, 300, 400], "forward": {"rev-vdW-DF2_zero_point_change_to_the_top_eV": -0.16, "rev-vdW-DF2_prefactor_over_the_top_at_300_°C_per_s": "4.5e+12", "log10_rate_constant_per_s": {"rev-vdW-DF2": [11.4, 11.7, 11.9], "r²SCAN+rVV10": [11.7, 12.0, 12.1], "optB88-vdW": [10.4, 10.9, 11.2], "RPBE": [11.1, 11.4, 11.7], "range": [1.3, 1.1, 0.9], "range_without_RPBE": [1.3, 1.1, 0.9]}}, "from_the_gas": {"about": "Of an ideal gas that is trapped at every collision, and then either leaves or takes this step, on 15 sites a nm². It assumes a free way to where the path begins, which may be a ready hole in the layer, so the real chance may be orders of magnitude lower.", "collisions_per_site_and_s_at_10_Pa": [4800.0, 4400.0, 4000.0], "log10_chance_per_collision_if_the_way_in_is_free": {"rev-vdW-DF2": [0.0, 0.0, 0.0], "r²SCAN+rVV10": [0.0, 0.0, 0.0], "optB88-vdW": [0.0, 0.0, 0.0], "RPBE": [-11.0, -9.8, -8.9], "range": [11.0, 9.8, 8.9], "range_without_RPBE": [0.0, 0.0, 0.0]}}}, "in_rev-vdW-DF2": {"apart": {"Mo(PhMe)2*": "C to 1 Mo (×3); C to 3 Mo", "H*": "H to 3 Mo"}, "along_the_path": {"before": {"eV_against_the_top_on_the_structures_mesh": -0.14, "parting_C2–H5_Å": 1.16, "bonded": "C to 1 Mo (×5); H to 1 Mo; C to 2 Mo (×2)"}, "top": {"eV_against_the_top_on_the_structures_mesh": 0.0, "parting_C2–H5_Å": 1.46, "bonded": "C to 1 Mo (×5); H to 1 Mo; C to 2 Mo (×2)"}, "after": {"eV_against_the_top_on_the_structures_mesh": -0.49, "parting_C2–H5_Å": 2.28, "bonded": "C to 1 Mo (×5); H to 3 Mo; C to 2 Mo (×2)"}}, "at_the_top": {"bonds_to_the_slab_Å": {"C2–Mo(s)": [2.4], "H5–Mo(s)": [1.83], "C6–Mo(s)": [2.52], "C7–Mo(s)": [2.31], "C9–Mo(s)": [2.56, 2.69], "C11–Mo(s)": [2.28], "C13–Mo(s)": [2.53, 2.66], "C15–Mo(s)": [2.32]}, "own_bonds_Å": {"Mo1–C6": 2.45, "C2–C6": 1.46, "Mo1–C7": 2.31, "C6–C7": 1.48, "Mo1–C9": 2.34, "C7–C9": 1.46, "Mo1–C11": 2.26, "C9–C11": 1.47, "Mo1–C13": 2.37, "C11–C13": 1.47, "Mo1–C15": 2.31, "C6–C15": 1.48, "C13–C15": 1.47, "Mo1–C21": 2.28, "C17–C21": 1.5, "Mo1–C22": 2.26, "C21–C22": 1.42, "Mo1–C24": 2.25, "C22–C24": 1.43, "Mo1–C26": 2.26, "C24–C26": 1.42, "Mo1–C28": 2.25, "C26–C28": 1.42, "Mo1–C30": 2.24, "C21–C30": 1.43, "C28–C30": 1.43}, "bader_charge_e": -0.76, "bader_charges_e": {"Mo1": 1.12, "C2": -0.12, "C6": -0.18, "C7": -0.29, "C9": -0.24, "C11": -0.31, "C13": -0.24, "C15": -0.29, "C17": 0.04, "C21": -0.1, "C22": -0.14, "C24": -0.13, "C26": -0.12, "C28": -0.12, "C30": -0.14}, "work_function_eV": {"the_layer_alone": 4.84, "with_it": 3.82}, "wavenumbers_cm-1": "923i 25 37 42 74 82 103 116 151 165 173 200 247 263 275 282 307 333 338 361 384 390 412 436 440 447 495 512 530 534 588 603 647 651 662 729 761 779 801 809 812 828 831 839 872 874 917 934 954 968 986 1008 1036 1043 1053 1083 1088 1107 1118 1153 1182 1226 1267 1271 1287 1320 1326 1356 1364 1369 1378 1400 1416 1430 1432 1448 1463 1670 2933 2980 2986 3007 3008 3014 3038 3051 3056 3059 3074 3074 3081 3090 3096", "to_the_nearest_spectators_Å": ["H12–H(l) 2.48", "H5–H(l) 3.02", "H5–H(l) 3.03"], "structure_Å": "Mo1 0.00 0.00 4.05; C2 2.44 -1.72 2.37; H3 2.22 -2.68 2.87; H4 3.27 -1.19 2.86; H5 3.30 -2.33 1.35; C6 1.26 -0.89 2.15; C7 1.37 0.58 2.28; H8 2.31 1.02 2.59; C9 0.17 1.41 2.19; H10 0.26 2.48 2.44; C11 -1.16 0.81 2.28; H12 -2.03 1.42 2.54; C13 -1.28 -0.65 2.16; H14 -2.25 -1.10 2.43; C15 -0.09 -1.49 2.29; H16 -0.19 -2.53 2.60; C17 2.89 -0.33 5.88; H18 3.40 0.45 5.31; H19 3.18 -1.31 5.47; H20 3.26 -0.29 6.92; C21 1.40 -0.14 5.84; C22 0.52 -1.27 5.85; H23 0.94 -2.27 5.84; C24 -0.90 -1.10 5.79; H25 -1.56 -1.97 5.77; C26 -1.45 0.22 5.76; H27 -2.53 0.35 5.69; C28 -0.59 1.35 5.75; H29 -1.01 2.35 5.67; C30 0.83 1.17 5.77; H31 1.49 2.04 5.73; Mo(s) 2.30 -1.64 -0.02; Mo(s) 1.41 0.94 -0.01; Mo(s) -1.32 0.91 0.01; Mo(s) -0.43 -1.67 0.00; H(l) -3.64 2.56 1.05; H(l) 6.29 -2.54 1.05; H(l) 4.47 -5.11 1.05"}}, "notes": ["In RPBE the reactant lies above the free molecule at this structure, so barriers and rates from that state mean little there."], "doubts": ["The barrier to getting through the layer from the gas has no estimate here, and may be what limits this step."], "run_times": ["a search for a fragment's layers with the learned potential PET-MAD (142 atoms): 2,122 s on 16 vCPUs (AMD EPYC).", "anneals by molecular dynamics, and relaxations with a learned potential, and not DFT (116 atoms): 119 s on one shared H100.", "relaxations with a learned potential, and not DFT (116 atoms): 2 s on one shared H100.", "rev-vdW-DF2 relaxation of a slab in our DFT code, 4 runs (116 atoms): 77 to 88 s each on 16 vCPUs (AMD EPYC).", "rev-vdW-DF2 single point on a slab in our DFT code, with a search for lower electronic states, 2 runs (116 atoms): 53 to 385 s each on 16 vCPUs (AMD EPYC).", "a search for a fragment's poses with the learned potential PET-MAD (131 atoms): 1,387 s on 16 vCPUs (AMD EPYC).", "a search for a step's saddles with the learned potential PET-MAD, 2 runs (131 to 147 atoms): 984 to 1,901 s each on 16 vCPUs (AMD EPYC).", "a search for a fragment's poses among spectators with the learned potential PET-MAD (147 atoms): 568 s on 16 vCPUs (Intel Xeon).", "rev-vdW-DF2 search for a saddle and its ends in our DFT code, with the learned potential PET-MAD choosing the steps (147 atoms): 4,573 s on 16 vCPUs (Intel Xeon).", "a run of our DFT code that needed more memory, 2 runs (116 to 147 atoms): 440 to 600 s each on 16 vCPUs (AMD EPYC).", "rev-vdW-DF2 single point on a slab in our DFT code, with a search for lower electronic states, 2 runs (116 to 147 atoms): 285 to 509 s each on 32 vCPUs (AMD EPYC, Intel Xeon).", "r²SCAN+rVV10 single point on a slab in our DFT code, with a search for lower electronic states, 2 runs (116 to 147 atoms): 352 to 1,600 s each on 16 vCPUs (AMD EPYC, Intel Xeon).", "optB88-vdW single point on a slab in our DFT code, with a search for lower electronic states, 2 runs (116 to 147 atoms): 93 to 119 s each on 16 vCPUs (AMD EPYC).", "RPBE single point on a slab in our DFT code, with a search for lower electronic states, 2 runs (116 to 147 atoms): 80 to 106 s each on 16 vCPUs (AMD EPYC).", "rev-vdW-DF2 force constants of an adsorbate by finite differences in our DFT code, 6 runs (147 atoms): 1,323 to 4,715 s each on 16 vCPUs (AMD EPYC, Intel Xeon)."]}